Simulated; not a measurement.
{"material": "amorphous In₈₉Hf₁₁ oxide", "nominal_atomic_percent": {"Hf": 4.31, "In": 34.83, "O": 60.86}, "how_its_cells_were_made": "The learned potential PET-MAD-S 1.6 cooled 6 melts of about 98 atoms (starting temperature 3100 to 3500 K) at 70 to 220 K/ps, with its pressure corrected to DFT's, to 45% of their starting temperature, and then to 300 K in a few ps. VASP, in r²SCAN+rVV10 without spin, then relaxed each glass's atoms and volume at 0 K. Springs kept the hot anions from pairing. So fast a quench leaves more disorder than a real glass has, and the composition may really crystallise or unmix.", "cell": "Number 1 of 5. One cell's values scatter about the glass's.", "atoms_in_the_cell": {"Hf": 4, "In": 34, "O": 59}, "structure": {"method": "A learned potential's quench, last relaxed in r²SCAN+rVV10 by our DFT code.", "cubic_cell_side_angstrom": 10.98, "positions_angstrom": {"Hf": [[5.66, 4.37, 4.33], [0.04, 6.63, 8.21], [8.83, 4.04, 8.72], [2.5, 9.47, 8.62]], "In": [[8.07, 9.48, 9.17], [4.16, 10.5, 3.27], [2.2, 4.74, 6.39], [7.29, 10.6, 3.81], [9.17, 9.55, 6.18], [2.2, 2.28, 3.36], [2.27, 2.84, 8.84], [5.17, 8.67, 10.84], [10.88, 2.91, 0.75], [0.41, 5.12, 3.17], [10.79, 2.96, 5.86], [5.01, 3.48, 7.25], [5.16, 2.31, 1.75], [5.9, 3.85, 10.11], [2.06, 0.31, 0.51], [9.65, 8.37, 3.01], [10.51, 0.91, 9.02], [0.98, 8.39, 5.33], [3.34, 6.34, 9.37], [2.18, 0.72, 6.26], [9.24, 5.86, 5.63], [10.75, 9.08, 10.84], [5.24, 0.69, 9.49], [5.4, 9.66, 6.78], [3.4, 5.03, 1.83], [3.58, 6.93, 4.87], [7.59, 1.62, 6.77], [8.76, 6.47, 10.75], [6.39, 7.52, 4.49], [2.67, 8.05, 1.97], [8.52, 3.81, 2.69], [6.46, 6.83, 8.0], [10.28, 0.57, 3.33], [7.84, 0.59, 0.81]], "O": [[4.41, 3.89, 0.51], [1.26, 9.37, 1.28], [5.6, 9.69, 4.64], [5.09, 5.32, 8.63], [7.74, 4.74, 10.38], [6.55, 3.72, 2.61], [4.07, 3.53, 3.27], [3.46, 1.05, 1.88], [7.34, 5.65, 4.66], [9.95, 4.76, 1.54], [3.52, 6.76, 0.43], [10.56, 6.81, 4.1], [1.41, 9.76, 6.89], [2.05, 6.85, 6.28], [1.58, 7.64, 9.07], [9.74, 7.99, 9.34], [6.92, 3.16, 8.33], [9.68, 2.61, 9.95], [3.72, 10.68, 7.5], [7.33, 8.72, 7.32], [5.2, 7.57, 6.25], [10.2, 5.4, 9.54], [10.88, 5.01, 6.85], [0.58, 1.37, 4.77], [6.36, 1.9, 0.0], [1.41, 3.92, 4.66], [4.29, 8.22, 8.9], [0.73, 1.22, 1.97], [6.23, 2.9, 5.6], [2.77, 8.78, 4.07], [10.59, 9.67, 4.4], [0.99, 10.38, 9.65], [10.22, 7.73, 6.62], [6.16, 0.55, 2.42], [4.28, 4.99, 5.77], [8.51, 0.51, 5.18], [9.15, 10.82, 7.82], [9.7, 7.71, 1.11], [9.12, 1.95, 1.98], [2.02, 4.94, 8.56], [6.95, 7.58, 10.02], [4.35, 2.53, 9.1], [9.34, 10.67, 10.55], [9.68, 4.09, 4.38], [8.8, 10.27, 2.35], [1.33, 2.0, 10.42], [6.3, 0.33, 7.71], [1.56, 3.84, 1.87], [2.24, 6.3, 3.05], [3.62, 10.45, 10.23], [8.21, 5.73, 7.54], [6.55, 10.24, 10.46], [3.03, 2.81, 6.82], [9.21, 2.8, 7.14], [4.53, 9.0, 1.81], [5.02, 6.32, 3.45], [0.81, 1.78, 7.59], [8.11, 8.59, 4.45], [3.3, 0.88, 4.56]]}}, "density": {"method": "The volume that VASP's r²SCAN+rVV10 gave after the learned potential's quench.", "known_error": "It was 4% from the measured density (root mean square) in 45 oxide glasses and dense films.", "g_per_cm3": 6.98}, "thermal_conductivity": {"method": "Calculated by the harmonic theory of Allen and Feldman, in r²SCAN+rVV10 without spin, by our plane-wave PAW DFT code. That relaxed the cell's atoms again at its volume, to 0.003 eV/Å, and found its force constants by perturbation theory, at 500 eV and Γ. They were interpolated to 4×4×4 wavevectors, with the long-ranged forces of the Born charges. A mode's diffusivity sums its couplings to the others by the heat flux, and we gave that sum's delta function a Gaussian's standard deviation of 1 meV, which is four spacings of the lower half of the modes. The modes have Bose–Einstein statistics, and the structure is frozen at every temperature. Anharmonicity, the long free paths of sound waves, any electrons' heat and a film's interfaces are left out.", "known_error": "It usually reads low, and it failed its check on films. For about 55 bulk oxide glasses at room temperature, it gave a median 0.8 of the measured value, and 0.65 to 1.1 for eight in ten. About a quarter of those were measured as diffusivities, which we multiplied by our own heat capacities. For 19 oxide and nitride films the median was 0.8 too, but that range was 0.5 to 1.6, and it predicted the changes between one laboratory's films no better than assuming none. In–Zn and In–Ga–Zn oxides read 0.45 to 0.75, and no oxide of Hf or Zr could be checked. Other temperatures are nearly unchecked, and the cold values can be much lower still, as Si₃N₄'s was at 100 K.", "at_300_k_w_per_m_k": 0.778, "along_x_y_and_z_at_300_k_w_per_m_k": [0.806, 0.778, 0.751], "by_temperature_w_per_m_k": {"100 K": 0.427, "150 K": 0.568, "200 K": 0.666, "250 K": 0.733, "300 K": 0.778, "400 K": 0.833, "500 K": 0.861, "600 K": 0.878}}, "dielectric_response": {"method": "Perturbation theory in r²SCAN+rVV10 by our DFT code, on a shifted 2×2×2 mesh, with the ions' part from the harmonic modes at Γ. One soft mode can dominate that part in a cell.", "known_error": "These weren't themselves checked against measurements. In 356 oxide cells both constants were a median 2% above those of a method in VASP, whose static constant erred by about 25% against measured oxides. That one was 1.6 to 1.8 times too high for five of nine films with much La or Zr, and only 0.4 to 0.6 of the four highest measured constants, those of Nb₂O₅, SrTa₂O₆, LaLuO₃ and a bismuth borate.", "electronic_dielectric_constant": 4.32, "static_dielectric_constant": 16.1, "mean_born_charges_e": {"Hf": 4.86, "In": 3.24, "O": -2.2}}, "notes_on_the_results": {"remarks": ["2 of the 6 melts showed Bragg peaks at first, and ended amorphous only when cooled again, faster.", "One melt gave no relaxation. The relaxation stalled."]}, "run_times": ["r²SCAN+rVV10 relaxation, perturbation theory with a field and Allen–Feldman sums in our DFT code (97 atoms): 679 s on 16 vCPUs (AMD EPYC)."]}